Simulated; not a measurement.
{"material": "amorphous Sb₁₄Sn₁₀Te₇₆", "nominal_atomic_percent": {"Sb": 14.0, "Sn": 10.0, "Te": 76.0}, "how_its_cells_were_made": "A learned potential (a NEP) cooled 6 melts of about 100 atoms (starting temperature 1200 K) at 0.7 to 2.1 K/ps, under 0.3 GPa, and another, PET-MAD, annealed them. VASP, in r²SCAN+rVV10 without spin, then relaxed each glass's atoms and volume at 0 K. The melts were cooled under a load, which was chosen to bring six trial glasses near their measured densities. So fast a quench leaves more disorder than a real glass has, and the composition may really crystallise or unmix.", "cell": "Number 5 of 6. One cell's values scatter about the glass's.", "atoms_in_the_cell": {"Sb": 14, "Sn": 10, "Te": 76}, "structure": {"method": "A learned potential's quench, last relaxed in r²SCAN+rVV10 by our DFT code.", "cubic_cell_side_angstrom": 15.141, "positions_angstrom": {"Sb": [[13.72, 8.83, 13.86], [12.82, 0.69, 12.82], [1.47, 4.74, 3.11], [8.04, 9.53, 4.72], [2.16, 13.1, 4.33], [10.8, 12.58, 7.07], [4.54, 6.54, 5.2], [5.14, 9.43, 14.45], [1.99, 6.41, 12.99], [13.94, 14.75, 2.1], [10.75, 5.18, 9.97], [0.98, 1.22, 9.4], [11.21, 12.04, 0.29], [7.56, 7.56, 8.11]], "Sn": [[4.75, 0.57, 7.79], [11.05, 1.35, 4.77], [7.17, 5.73, 13.25], [9.88, 0.99, 0.68], [9.82, 8.2, 0.45], [4.48, 4.46, 10.28], [4.88, 1.55, 0.14], [1.85, 9.13, 10.74], [4.58, 10.54, 6.95], [8.21, 14.56, 10.37]], "Te": [[12.45, 8.94, 9.68], [10.12, 13.92, 13.63], [3.86, 5.92, 2.16], [4.61, 7.58, 8.0], [15.11, 4.79, 14.5], [7.15, 7.24, 0.64], [3.0, 10.85, 13.05], [1.59, 5.0, 10.01], [12.52, 2.06, 0.16], [12.66, 1.02, 8.82], [6.97, 3.49, 6.14], [14.77, 7.15, 9.31], [5.9, 13.25, 9.1], [7.08, 13.33, 12.93], [12.99, 14.5, 6.56], [1.61, 6.69, 5.46], [5.58, 3.58, 2.8], [9.42, 3.22, 2.71], [3.66, 1.59, 10.39], [14.51, 10.49, 11.71], [3.34, 2.33, 4.21], [10.39, 12.54, 9.85], [1.71, 10.5, 6.24], [7.16, 1.24, 3.64], [1.3, 2.66, 0.78], [7.59, 10.51, 12.68], [14.54, 2.73, 11.66], [12.89, 9.16, 5.42], [10.74, 10.36, 3.93], [8.82, 2.73, 13.46], [2.74, 0.2, 2.22], [10.64, 1.96, 11.42], [13.31, 6.47, 11.64], [5.25, 11.66, 1.38], [7.68, 2.19, 8.51], [8.81, 10.88, 1.36], [4.41, 13.23, 11.71], [6.14, 9.59, 10.46], [10.96, 3.25, 7.33], [8.05, 10.28, 7.4], [5.07, 7.45, 11.95], [0.94, 13.94, 11.18], [7.97, 6.75, 5.33], [11.66, 4.84, 1.62], [14.81, 6.54, 1.54], [7.75, 12.89, 4.61], [2.05, 14.59, 7.24], [1.24, 0.77, 13.31], [10.92, 7.18, 7.91], [14.45, 12.67, 4.01], [13.59, 3.04, 4.06], [1.08, 3.57, 7.49], [4.13, 3.69, 6.87], [8.82, 14.67, 6.49], [0.54, 1.38, 5.46], [10.82, 5.79, 14.06], [11.09, 7.32, 2.86], [14.21, 10.54, 1.09], [7.89, 4.53, 10.0], [13.34, 13.66, 10.4], [5.11, 13.25, 5.37], [6.51, 1.43, 12.62], [2.33, 8.47, 14.95], [2.04, 9.02, 3.58], [12.6, 4.98, 5.86], [2.53, 11.51, 1.89], [9.43, 7.19, 11.76], [2.25, 11.46, 8.99], [7.15, 15.0, 1.24], [14.39, 13.03, 14.95], [13.32, 10.79, 7.6], [3.3, 14.25, 14.44], [11.09, 9.86, 13.37], [4.87, 9.19, 4.05], [4.08, 4.53, 13.38], [11.15, 14.19, 2.66]]}}, "density": {"method": "The volume that VASP's r²SCAN+rVV10 gave after the learned potential's quench.", "known_error": "It was about 4% under the measured density in 32 chalcogenide glasses and films.", "g_per_cm3": 6.02}, "thermal_conductivity": {"method": "Calculated by the harmonic theory of Allen and Feldman, in r²SCAN+rVV10 without spin, by our plane-wave PAW DFT code. That relaxed the cell's atoms again at its volume, to 0.003 eV/Å, and found its force constants by perturbation theory, at 300 eV and Γ. They were interpolated to 4×4×4 wavevectors. The long-ranged forces of the Born charges are left out in this cell, where the filled and empty levels at that k-point, which may be a defect's, lie within 0.5 eV, and the levels there are smeared by 0.05 eV. A mode's diffusivity sums its couplings to the others by the heat flux, and we gave that sum's delta function a Gaussian's standard deviation of 0.26 meV, which is four spacings of the lower half of the modes. The modes have Bose–Einstein statistics, and the structure is frozen at every temperature. Anharmonicity, the long free paths of sound waves, any electrons' heat and a film's interfaces are left out.", "known_error": "It usually reads low, and it failed its check on changes. For about 35 chalcogenide glasses and films at room temperature, it gave a median of about 0.75 of the measured value, and 0.6 to 1.15 for eight in ten. Most bulk selenides read about 0.7, as did Ge₂Sb₂Te₅, the best-measured film, while one laboratory's films and two Te-rich glasses mostly read high. It followed the changes among bulk Ge–Ga–Se glasses, but among like tellurides it did worse than assuming none. Other temperatures are unchecked, and many such glasses soften or crystallise below 600 K.", "at_300_k_w_per_m_k": 0.175, "along_x_y_and_z_at_300_k_w_per_m_k": [0.164, 0.174, 0.188], "by_temperature_w_per_m_k": {"100 K": 0.164, "150 K": 0.17, "200 K": 0.173, "250 K": 0.174, "300 K": 0.175, "400 K": 0.176, "500 K": 0.176, "600 K": 0.176}}, "notes_on_the_results": {"remarks": ["3 of the 6 melts showed Bragg peaks at first, and ended amorphous only when cooled again, faster."]}, "run_times": ["r²SCAN+rVV10 relaxation, perturbation theory and Allen–Feldman sums in our DFT code (100 atoms): 3,204 s on 16 vCPUs (AMD EPYC)."]}